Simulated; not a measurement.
{"title": "On AlN(0001), with three F for every four top Al atoms, one Al atom takes 3 Cl in exchange for the surface's halide", "sort": "ligand exchange", "process": "A model of a step in thermal atomic layer etching. Materials and reagents are varied systematically, so this pair needn't be a known or workable etch.", "surface": "AlN(0001), with three F for every four top Al atoms. The reacting atom is one of the top Al atoms, chosen for its bonds to F. It starts with 3 N and 3 F as neighbours, of which no F is terminal.", "notation": "Each energy is that of its equation's right side less the left, so it's negative where energy is released. What isn't in square brackets is a gas.", "series": [{"series": "On fluorides and fluorinated surfaces, a metal atom takes 3 Cl in exchange for the surface's halide", "what_changes": "the surface", "here": "AlN(0001), with three F for every four top Al atoms"}, {"series": "On AlN(0001), with three F for every four top Al atoms, one Al atom takes 3 of an anionic ligand in exchange for the surface's halide", "what_changes": "the ligand", "here": "Cl"}, {"series": "On AlN(0001), with three F for every four top Al atoms, one Al atom takes one Cl after another", "what_changes": "their number", "here": 3}, {"series": "On fluorides and fluorinated surfaces, a metal atom takes as many Cl as its valence", "what_changes": "the surface", "here": "AlN(0001), with three F for every four top Al atoms"}], "method": {"slab": "The slab was cut from the bulk crystal, with 4 bilayers, and H on three in four of the back's N atoms, which fills its bands. The lowest 2 bilayers and those H are held. A search with a learned potential then led to a lower form of its top, which DFT confirmed and relaxed. For this record DFT relaxed all but the 76 held atoms of the slab's 152 (Al₆₄N₆₄H₁₂F₁₂), in a periodic cell of 12.42 by 12.42 Å at 120° (1.33 nm²) that is 30 Å high.", "dft": "Plane-wave PAW DFT in our DFT code, with a cutoff of 570 eV (around which the plane waves fade out), a 2×2 mesh of k-points shifted from Γ by 0.5 and 0.5 of a step, Gaussian smearing of 0.02 eV and a dipole correction. Each gas is one molecule in a box, at the same cutoff. Structures were converged on r²SCAN+rVV10's own forces, to 0.03 eV/Å unless a doubt says otherwise, by our optimiser, in which a learned potential only chooses the next point. Each energy is then a single point with a search for lower electronic states, magnetic ones included. The values in HSE06-D3(BJ), rev-vdW-DF2, RPBE and ωB97M-V are such single points on r²SCAN+rVV10's structures, and not those methods' own minima or saddles. RPBE has no dispersion term, so can put a state that dispersion binds, as it does a large adsorbed molecule, far too high.", "search": "Each changed surface was searched with the potential PET-MAD-S 1.6, learned from r²SCAN without spin, with D3(BJ) added, in 432 relaxations from random starts, short hot dynamics, ligands placed anew and hops of anions. Only forms in which every ligand is whole and bonded to the reacting atom, and no other metal atom has moved by over 1.6 Å, were counted. Those counts include a deeper search, from new starts and with more moves of anions, for the surface with 2 Cl on its Al atom and 2 F fewer and the surface with 3 Cl on its Al atom and 3 F fewer. Molecules' shapes and spins were searched with the learned potential OrbMol-v2. DFT relaxed the lowest one or few of each, and its own lowest is given. A lower form may exist."}, "known_errors": ["This sort missed our check against the temperatures at which chlorosilanes and TiCl₄ begin to etch fluoride powders, which tests only an order. Over 17 cases, the energy of an atom's whole removal from one flat face in r²SCAN+rVV10 put 28 of 38 like pairs (74%) in the measured order, where the mark was 75% and chance gives 50%. Those cases rest on seven slabs, and no other ligand or sort of surface was tested.", "A search with twice the effort and another seed led DFT to a form of one of the changed surfaces over 0.1 eV lower in 11 of 46 repeated cases (by up to 1.33 eV). Those repeats were made without any deeper search. On halides, slabs with 1.5 to 2.1 times the atoms changed 12 cases' energies by 0.076 eV on average (2.1% of their mean size), and by at most 0.22. VASP, on the same structures and where it found the same total moments, changed 26 cases' energies by 0.035 eV on average (1.3% of their mean size), and by at most 0.18. A finer k-mesh changed 24 cases' energies by 0.007 eV on average (0.2% of their mean size), and by at most 0.08.", "With two or more ligands on the atom, one search alone can miss a far lower form. ", "Molecules and crystals passed our check of the changes between like cases, against measured or tabulated enthalpies, which include the vibrations that these energies lack. r²SCAN+rVV10's mean errors, with their shares of the enthalpies' mean size, were 0.17 eV (5%) for 19 sublimations of halides, 0.10 eV (9%) for 13 gaseous dimers and adducts, 0.31 eV (33%) for 9 gas reactions that each exchange two to four F for Cl (half of it from InF₃ alone) and 0.33 eV (35%) for 4 reactions that form gaseous acetylacetonates. In the first two groups its values mostly lie above the enthalpies. On r²SCAN+rVV10's structures the four shares were 4, 8, 50 and 52% in HSE06-D3(BJ); 11, 10, 39 and 46% in rev-vdW-DF2; 43, 42, 41 and 53% in RPBE; 4, 5, 35 and 24% in ωB97M-V.", "Energies are electronic ones, extrapolated to no smearing, with no zero-point, thermal or entropy terms and no spin–orbit coupling. They hold for this slab and coverage, and the slab's size wasn't varied for this case.", "These are differences between minima. No barrier was calculated, nor any decomposition of the ligands, and each gas is the one written molecule, though some would condense or form larger ones."], "doubts": ["Some of these results are doubtful; see the notes after them."], "values": [{"quantity": "energy to take up the last ligand from its acid", "definition": "[the surface with 2 Cl on its Al atom and 2 F fewer] + HCl → [the surface with 3 Cl on its Al atom and 3 F fewer] + HF", "eV": {"r²SCAN+rVV10": 0.05, "HSE06-D3(BJ)": -0.17, "rev-vdW-DF2": 0.02, "RPBE": 0.17, "ωB97M-V": -0.02}, "agreement": "The 4 methods with dispersion disagree on the sign, and span 0.22 eV. RPBE, without dispersion, has the same sign as r²SCAN+rVV10."}, {"quantity": "energy to take up the last ligand from another reagent", "definition": "[the surface with 2 Cl on its Al atom and 2 F fewer] + SiCl₄ → [the surface with 3 Cl on its Al atom and 3 F fewer] + SiFCl₃", "eV": {"r²SCAN+rVV10": -0.5, "HSE06-D3(BJ)": -0.61, "rev-vdW-DF2": -0.46, "RPBE": -0.29, "ωB97M-V": -0.54}, "agreement": "The 4 methods with dispersion agree on the sign, and span 0.15 eV, or 30% of r²SCAN+rVV10's value. RPBE, without dispersion, has the same sign as r²SCAN+rVV10."}], "notes": ["With 2 Cl, 4 of the surface's own F have gone to new sites, and that state's energy includes this, on which the methods can differ much.", "With 3 Cl, 1 of the surface's own F has gone to a new site, and that state's energy includes this, on which the methods can differ much."], "states": {"about": "All of these are r²SCAN+rVV10's, unless a key names another method. An atom's number is its place in the cell, and a bonded neighbour is any atom within about 1.3 times the sum of the covalent radii. A slab's gap and edges are those of the whole thin slab at its k-points, surface states and underside included, so they aren't the material's own. Those points omit Γ, so they can overstate even the slab's gap, and serve only to compare states. The dipole is the whole cell's, and is positive where its positive end is on top. Numbers differ from state to state. Positions are those of the reacting atom, its ligands and their bonded neighbours, or of the atoms around a vacancy, with the vacuum along +z.", "each": [{"state": "the starting surface", "formula": "Al₆₄N₆₄H₁₂F₁₂", "bonded_neighbours_Å": {"Al123": "N107 1.96, N109 1.96, N102 1.96, F149 2.02, F147 2.03, F141 2.03"}, "bonds_that_tie_it_to_the_surface_Å": {"Al123": [1.96, 1.96, 1.96, 2.02, 2.03, 2.03]}, "bader_charges_e": {"Al123": 2.57}, "gap_eV": {"r²SCAN+rVV10": 3.6, "HSE06-D3(BJ)": 4.09}, "band_edges_from_the_vacuum_eV": {"r²SCAN+rVV10": {"highest_filled": -8.65, "lowest_empty": -5.05}, "HSE06-D3(BJ)": {"highest_filled": -9.32, "lowest_empty": -5.23}}, "dipole_e_Å": -3.21, "positions_Å": "N102 6.21 7.08 14.36; N107 3.17 7.21 14.36; N109 4.58 4.52 14.36; Al123 4.66 6.27 15.23; F141 3.05 5.74 16.34; F147 5.00 7.93 16.34; F149 5.92 5.15 16.34"}, {"state": "the surface with 2 Cl on its Al atom and 2 F fewer", "formula": "Al₆₄N₆₄H₁₂Cl₂F₁₀", "other_starts_relaxed_by_dft_lie_higher_by_eV": [0.03, 0.07, 0.08], "bonded_neighbours_Å": {"Al123": "N102 1.86, N109 1.88, N107 1.90, Cl151 2.60, Cl152 2.71"}, "bonds_that_tie_it_to_the_surface_Å": {"Al123": [1.86, 1.88, 1.9]}, "ligands'_bonds_to_metal_atoms_Å": ["Cl: Cl151–Al118 2.66, Cl151–Al123 2.60, Cl151–Al125 2.37", "Cl: Cl152–Al116 2.49, Cl152–Al123 2.71, Cl152–Al127 2.40"], "rise_from_its_starting_place_Å": -0.19, "bader_charges_e": {"Al123": 2.49, "Cl151": -0.83, "Cl152": -0.83, "sum over the ligands": -1.66}, "gap_eV": {"r²SCAN+rVV10": 3.61, "HSE06-D3(BJ)": 4.09}, "dipole_e_Å": -3.46}, {"state": "the surface with 3 Cl on its Al atom and 3 F fewer", "formula": "Al₆₄N₆₄H₁₂Cl₃F₉", "other_starts_relaxed_by_dft_lie_higher_by_eV": [0.0, 0.04, 0.05], "bonded_neighbours_Å": {"Al123": "N107 1.90, N102 1.91, N109 1.92, Cl151 2.61, Cl152 2.63, Cl150 2.68"}, "bonds_that_tie_it_to_the_surface_Å": {"Al123": [1.9, 1.91, 1.92]}, "ligands'_bonds_to_metal_atoms_Å": ["Cl: Cl150–Al118 2.43, Cl150–Al123 2.68, Cl150–Al125 2.45", "Cl: Cl151–Al116 2.53, Cl151–Al123 2.61, Cl151–Al127 2.41", "Cl: Cl152–Al113 2.38, Cl152–Al117 2.58, Cl152–Al123 2.63"], "rise_from_its_starting_place_Å": -0.08, "bader_charges_e": {"Al123": 2.5, "Cl150": -0.83, "Cl151": -0.83, "Cl152": -0.83, "sum over the ligands": -2.5}, "gap_eV": {"r²SCAN+rVV10": 3.65, "HSE06-D3(BJ)": 4.14}, "band_edges_from_the_vacuum_eV": {"r²SCAN+rVV10": {"highest_filled": -8.96, "lowest_empty": -5.31}, "HSE06-D3(BJ)": {"highest_filled": -9.63, "lowest_empty": -5.49}}, "dipole_e_Å": -3.4, "positions_Å": "N102 6.18 7.15 14.43; N107 3.12 7.15 14.43; N109 4.67 4.49 14.43; Al113 3.07 3.70 14.99; Al116 6.26 8.92 15.10; Al117 1.56 6.34 15.09; Al118 7.69 6.22 15.00; Al123 4.65 6.28 15.15; Al125 6.24 3.65 14.97; Al127 3.20 8.92 15.02; Cl150 6.44 5.23 16.84; Cl151 4.60 8.23 16.87; Cl152 3.00 5.15 16.86"}, {"state": "HCl", "formula": "HCl", "bonded_neighbours_Å": {"H1": "Cl2 1.28"}, "bader_charges_e": {"H1": 0.29, "Cl2": -0.29}}, {"state": "HF", "formula": "HF", "bonded_neighbours_Å": {"H1": "F2 0.92"}, "bader_charges_e": {"H1": 0.72, "F2": -0.72}}, {"state": "SiCl₄", "formula": "SiCl₄", "bonded_neighbours_Å": {"Si1": "Cl3 2.02, Cl2 2.02, Cl5 2.02, Cl4 2.02"}, "bader_charges_e": {"Si1": 3.03, "Cl5": -0.76}}, {"state": "SiFCl₃", "formula": "SiCl₃F", "bonded_neighbours_Å": {"Si1": "F2 1.57, Cl3 2.01, Cl4 2.01, Cl5 2.01"}, "bader_charges_e": {"Si1": 3.14, "F2": -0.86, "Cl5": -0.76}}]}, "notes_on_the_results": {"doubts": ["The slab is undoped, so the field of the crystal's spontaneous polarisation isn't screened by carriers. Its lowest empty level lies at its back, which narrows its gap and can take an adsorbate's electron."]}, "run_times": ["r²SCAN+rVV10 relaxation in our DFT code, with the learned potential PET-MAD choosing the steps, 9 runs (152 atoms): 70 to 387 s each on 16 vCPUs (AMD EPYC, Intel Xeon).", "r²SCAN+rVV10 single point in our DFT code, with a search for lower electronic states, 9 runs (152 atoms): 128 to 445 s each on 16 vCPUs (AMD EPYC, Intel Xeon).", "search for low forms with the learned potential PET-MAD and D3(BJ), 6 runs (152 atoms): 1,236 to 3,734 s each on 16 vCPUs (AMD EPYC, Intel Xeon).", "rev-vdW-DF2 single point in our DFT code, with a search for lower electronic states, 3 runs (152 atoms): 89 to 677 s each on 16 vCPUs (AMD EPYC, Intel Xeon).", "RPBE single point in our DFT code, with a search for lower electronic states, 3 runs (152 atoms): 73 to 252 s each on 16 vCPUs (AMD EPYC, Intel Xeon).", "HSE06-D3(BJ) single point in our DFT code, with a search for lower electronic states, 3 runs (152 atoms): 786 to 2,222 s each on 16 vCPUs (AMD EPYC, Intel Xeon).", "ωB97M-V single point in our DFT code, with a search for lower electronic states (152 atoms): 5,184 s on 16 vCPUs (Intel Xeon).", "a run of our DFT code that needed more memory, 2 runs (152 atoms): 918 to 1,492 s each on 16 vCPUs (AMD EPYC, Intel Xeon).", "ωB97M-V single point in our DFT code, with a search for lower electronic states, 2 runs (152 atoms): 74 to 75 s each on one H100.", "search for a molecule's low forms with the learned potential OrbMol-v2, 4 runs (2 to 5 atoms): 9 to 18 s each on 8 vCPUs (AMD EPYC).", "r²SCAN+rVV10 relaxation of a molecule in our DFT code, with the learned potential OrbMol-v2 choosing the steps, 4 runs (2 to 5 atoms): 12 to 17 s each on 16 vCPUs (AMD EPYC).", "r²SCAN+rVV10 single point of a molecule in our DFT code, with a search for lower electronic states, 4 runs (2 to 5 atoms): 31 to 37 s each on 8 vCPUs (AMD EPYC).", "rev-vdW-DF2 single point of a molecule in our DFT code, with a search for lower electronic states, 4 runs (2 to 5 atoms): 18 to 26 s each on 8 vCPUs (AMD EPYC).", "RPBE single point of a molecule in our DFT code, with a search for lower electronic states, 4 runs (2 to 5 atoms): 9 to 12 s each on 8 vCPUs (AMD EPYC).", "HSE06-D3(BJ) single point of a molecule in our DFT code, with a search for lower electronic states, 4 runs (2 to 5 atoms): 17 to 28 s each on 8 vCPUs (AMD EPYC).", "ωB97M-V single point of a molecule in our DFT code, with a search for lower electronic states, 4 runs (2 to 5 atoms): 60 to 99 s each on 8 vCPUs (AMD EPYC)."]}